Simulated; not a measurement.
{"formula": "ScInSe2", "space_group": "R3m", "property": "point defect", "of": {"defect": "interstitial Se"}, "method": {"name": "r²SCAN+rVV10 supercell at one k-point, searched from several starting structures in PBEsol, corrected for its size, and set against HSE06's band edges", "program": "VASP 6.6.1, with our DFT code for the band edges and the permittivity, and pydefect 0.10.1 for the correction", "known_error": "This sort of defect wasn't checked systematically, but donors' levels deeper than 0.1 eV were 0.4 eV from measured ones on average, and anion vacancies' 0.6 eV; formation energies were 0.5 eV off for Schottky and Frenkel pairs, nearly all in halides, and a like calculation of neutral oxygen vacancies was 0.8 eV off; those tests had no host whose gap r²SCAN closes."}, "caution": "Some of these results are doubtful; see the notes after them.", "values": {"host_band_gap_eV": 0.4, "stable_charges": [0, -1, -2], "further_charges_may_be_stable": true, "transition_levels": [{"charges": "0/-1", "above_valence_band_eV": 0.0, "below_conduction_band_eV": 0.39, "kind": "shallow acceptor"}, {"charges": "-1/-2", "above_valence_band_eV": 0.01, "below_conduction_band_eV": 0.39, "kind": "shallow acceptor"}], "formation_energy_with_fermi_level_at_valence_band_top_eV": {"0": 1.79, "-1": 1.79, "-2": 1.79}, "formation_energy_with_fermi_level_in_mid_gap_eV": 1.4, "growth_for_these_energies": {"favours_the_defect": "most", "chemical_potentials_from_elements_at_0_K_eV": {"Se": -1.31}, "in_equilibrium_with": ["the phases into which the crystal would decompose, in its place", "elemental In", "solid InSe from the Materials Project"]}}, "structure": {"cell": {"a": 3.869, "c": 23.192}, "sites": [["Sc", "3a", 0, 0, 0], ["In", "3a", 0, 0, 0.168], ["Se", "3a", 0, 0, 0.3999], ["Se", "3a", 0, 0, 0.6007]], "relaxed_in": "r²SCAN+rVV10", "starting_structure": "a calculated one from the Alexandria database"}, "ground_state": {"method": "r²SCAN+rVV10", "program": "our DFT code", "energy_above_hull_meV_per_atom": 46, "magnetic_order": "none"}, "notes_on_the_results": {"notes": ["Charges from 0 to −2 were calculated, in a supercell of 48 atoms whose images lie 11.2 Å apart. There, at one mean-value k-point, away from Γ, VASP relaxed ten defect structures with PBEsol, and then, with r²SCAN+rVV10, the best at each charge that the defect held. A relaxation stops, often at its first step in the second functional, once it is predicted to gain under 4 meV more in the first or 8 meV in the second, and that gain is counted. One that runs out of steps may have up to 50 meV left. The size correction (after Kumagai and Oba) uses a static permittivity of 31 to 83 by axis. That permittivity may not be converged.", "Aligned by the mean electrostatic potential, HSE06's valence-band top lies 0.08 eV below r²SCAN+rVV10's, and its conduction-band bottom 0.24 eV above r²SCAN+rVV10's, whose gap is 0.08 eV with the supercell's settings. Unless it is said below, a deep level stays put while those edges move, so its depth changes by that edge's shift.", "The level (0/−1) is shallow: no deeper state of its hole was found by a search that began in PBEsol, and a hydrogen-like model with a calculated band mass of 0.23 free-electron masses binds it by under 0.01 eV. The level (−1/−2) is shallow: no deeper state of its hole was found by a search that began in PBEsol, and a hydrogen-like model with a calculated band mass of 0.23 free-electron masses binds it by under 0.01 eV.", "At a charge of −2, it has 3 In at 2.70 to 2.79 Å, 1 Sc at 2.89 Å and 3 Se at 3.10 to 3.23 Å, and one In atom has moved 1.1 Å away from it.", "At a charge of 0 it or the atoms near it can rearrange, but the best such structure that was found misses being stable by 0.04 eV where it comes nearest: it has 2 Se at 2.52 to 2.64 Å and 3 In at 2.96 Å, and 3 In atoms have moved 0.6 to 0.8 Å away from it.", "These energies put the crystal 46 meV per atom above its competing phases of other formulas, so it is taken as level with them, which narrows the chemical potentials' range or fixes them. From its element at 0 K, whatever else that would form, it costs 1.31 eV less.", "No run was made at a positive charge, since the search stops where PBEsol shows no level of the defect's own for more holes, so such a state isn't ruled out.", "Only its likeliest places were calculated, so a lower one may have been missed. With so narrow a gap in r²SCAN the bands are far from parabolic, so the band mass is rough, and so is a shallow level's depth. Only the nearest neighbours are listed, so longer bonds may be left out.", "The remaining notes are on the crystal's structure and ground state.", "Another structure of this formula, one built by analogy with a form of TlScSe₂, in space group R-3m, lies 10 meV per atom below the crystal.", "In r²SCAN+rVV10, a gap as narrow as this crystal's is often half the real one, or less."]}, "run_times": {"this_property": ["Our DFT code, r²SCAN single point, 3 runs (4 atoms): from 7 s (100 k-points) to 36 s (2,646 k-points) on 4 vCPUs (AMD EPYC), summing to 52 s.", "Our DFT code, r²SCAN single point with band energies, 3 runs (4 atoms, 256 k-points): from 11 s (bands at 19 k-points) to 20 s (bands at 151 k-points) on 4 vCPUs (AMD EPYC), summing to 43 s.", "Our DFT code, HSE06 single point with band energies (4 atoms, 196 k-points, bands at 2 k-points): 53 s on 16 vCPUs (AMD EPYC).", "Our DFT code, r²SCAN single point with band energies (4 atoms, 256 k-points, bands at 4 k-points): 7 s on 4 vCPUs (AMD EPYC).", "Our DFT code, r²SCAN DFPT Γ-point phonons, permittivity and Born charges with their ground state (4 atoms, 256 k-points, 500-point k-mesh for the density and further k-points of its own for the field's response): 35 s on 16 vCPUs (AMD EPYC).", "Our DFT code, r²SCAN DFPT Γ-point phonons with their ground state (4 atoms, 1,323 k-points): 27 s on 16 vCPUs (AMD EPYC).", "pydefect, finite-size charge corrections, 6 runs: 2 to 3 s each on 4 vCPUs, summing to 15 s.", "Its runs, timed or not, include those on the perfect crystal, and any on an element, but not those behind its hull of competing phases."]}}